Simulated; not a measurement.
{"formula": "CrTi3Sb2(PO4)6", "space_group": "P1", "property": "refractive index and optical absorption", "method": {"name": "r²SCAN+U by independent particles, moved to HSE06's gap, without excitons, local fields, phonons or spin–orbit coupling", "program": "dft", "known_error": "We have no test on magnets, and in our tests on 54 other crystals with direct gaps over 1.2 eV, it missed the refractive index measured below the gap by 3% on average."}, "notes": ["Spin–orbit coupling, which is left out, narrows the band gap by an estimated 0.06 eV, and may move the onsets by as much.", "HSE06 can hold up moments and open a false gap in a compound that is really a metal, as many with one d electron or a mixed valence are.", "The onsets share the error of HSE06's gap. In our tests on 44 magnetic insulators of 3d metals, HSE06 missed the measured gap, mostly an edge of absorption, by 0.7 eV on average, and was usually too wide.", "The remaining notes are on the crystal's structure and ground state.", "In our tests on oxides, the gap in r²SCAN with a U missed measured ones by 0.5 eV on average, and was about as often too wide as too narrow.", "r²SCAN+U can choose the wrong magnetic order, or give one to a crystal that really has none.", "With a U, an order of the d orbitals can distort a crystal far more than it really does."], "caution": "Some of these results are doubtful; see the notes after them.", "values": {"refractive_index_at_long_wavelengths": 2.01, "electronic_permittivity": 4.03, "refractive_index_at_589_nm": 1.71, "refractive_index_at_589_nm_by_polarisation": {"nearly perpendicular to the ab plane": 1.37, "at 25° from b": 1.84, "at 54° from a": 1.88}, "birefringence_at_long_wavelengths": 0.263, "birefringence_at_589_nm": 0.51, "abbe_number": null, "onset_of_direct_absorption_at_1_per_μm_eV": 1.29, "onset_above_band_gap_eV": 0.01, "onset_of_direct_absorption_at_10_per_μm_eV": 1.6, "direct_absorption_at_589_nm_per_μm": 2.4, "efficiency_of_an_ideal_solar_cell_0.5_μm_thick_by_direct_absorption_percent": 27.6}, "structure": {"cell": {"a": 8.379, "b": 8.383, "c": 9.039, "alpha": 63.2, "beta": 62.79, "gamma": 60.21}, "sites": [["Cr", "1a", 0, 0, 0], ["Ti", "1a", 0.1912, 0.2062, 0.4179], ["Ti", "1a", 0.4975, 0.5049, 0.5132], ["Ti", "1a", 0.7019, 0.7073, 0.8959], ["Sb", "1a", 0.3286, 0.3284, 0.9493], ["Sb", "1a", 0.8668, 0.8754, 0.3952], ["P", "1a", 0.0997, 0.8159, 0.709], ["P", "1a", 0.3074, 0.5975, 0.2182], ["P", "1a", 0.3862, 0.1041, 0.7103], ["P", "1a", 0.5944, 0.8824, 0.2165], ["P", "1a", 0.8136, 0.3856, 0.7096], ["P", "1a", 0.8678, 0.3132, 0.2243], ["O", "1a", 0.0044, 0.3743, 0.5588], ["O", "1a", 0.0205, 0.3061, 0.278], ["O", "1a", 0.0668, 0.8262, 0.8856], ["O", "1a", 0.086, 0.0118, 0.5693], ["O", "1a", 0.0993, 0.7604, 0.2056], ["O", "1a", 0.2231, 0.0631, 0.8715], ["O", "1a", 0.2966, 0.4082, 0.2471], ["O", "1a", 0.3077, 0.6721, 0.6517], ["O", "1a", 0.3213, 0.602, 0.3796], ["O", "1a", 0.3695, 0.1178, 0.5428], ["O", "1a", 0.3734, 0.3071, 0.6936], ["O", "1a", 0.3961, 0.0331, 0.2701], ["O", "1a", 0.4526, 0.6522, 0.0518], ["O", "1a", 0.583, 0.959, 0.7254], ["O", "1a", 0.621, 0.6897, 0.3591], ["O", "1a", 0.6423, 0.8651, 0.0416], ["O", "1a", 0.6695, 0.3851, 0.6484], ["O", "1a", 0.6778, 0.3261, 0.372], ["O", "1a", 0.7365, 0.5764, 0.7434], ["O", "1a", 0.7513, 0.9477, 0.203], ["O", "1a", 0.8387, 0.2174, 0.8722], ["O", "1a", 0.8508, 0.4588, 0.0531], ["O", "1a", 0.9405, 0.1048, 0.2046], ["O", "1a", 0.9556, 0.7504, 0.7184]], "relaxed_in": "r²SCAN+U (U = 1 eV on Cr and 1.4 eV on Ti)", "starting_structure": "a calculated one from the Alexandria database"}, "ground_state": {"method": "r²SCAN+U", "program": "dft", "energy_above_hull_meV_per_atom": 89, "magnetic_order": "ferrimagnetic", "kind_of_order_is_decided_in_this_method": false}, "notes_on_the_results": {"notes": ["Every transition is moved up by 0.70 eV, which makes the least direct gap 1.28 eV, as in HSE06. That is also its band gap.", "The transition across r²SCAN+U's least direct gap is forbidden or nearly so: its Kane energy 2|p|²/m is under 0.01 eV. No transition at that point up to 3.0 eV higher has a mean Kane energy of 1 eV.", "Some polarisation reaches 1 per μm at 1.28 eV, and at 1.40 eV all of them do, a spread of 0.11 eV. The first polarisation lies at 34° from c and the last at 9° from b, 88° apart.", "Up to 8 eV, the mean ε₂, smoothed by 0.1 eV, has peaks of 2.5 at 1.6 eV, 2.5 at 5.1 eV and 3.4 at 6.8 eV.", "Light of 589 nm lies above the direct gap, so the index there is the real part of a complex one, which we haven't tested and which can change fast with the wavelength. The mean index rises by 0.2517 from 656 to 486 nm, for an Abbe number of 2.8, which doesn't count, since the crystal absorbs at or near those wavelengths.", "Sunlight (AM1.5G) offers 36.5 mA/cm² above the band gap of 1.28 eV, of which a film 500 nm thick on a mirror, with no reflection at its front, absorbs 30.7. With only the radiative loss of a perfect absorber with that gap, a film's efficiency would be 27.6%. That is as uncertain as the absorption near the edge.", "The shift exceeds the gap that it corrects, so the strength of the absorption near the edge is uncertain. Where that absorption is strong, the index is uncertain too, even at long wavelengths. In a magnet one shift for all transitions is crude, and those within an ion's own shell, which colour many such crystals, are missing. If p, d or f levels of Sb form a band edge, spin–orbit coupling mixes them, which can brighten a weak or forbidden transition, though not one that parity forbids, and can shrink the spread between polarisations.", "The remaining notes are on the crystal's structure and ground state.", "The crystal's relaxation began in space group R3 with 36 atoms in the primitive cell, and didn't keep that symmetry.", "Started from a learned potential's guess instead, DFT relaxes the crystal into another form, with space group P1 and 13.38 Å³ per atom, which is 17 meV per atom lower, and which the energy above the hull doesn't count."]}, "run_times": {"this_property": ["HSE06 single point with band energies (72 atoms, 4 k-points, bands at 6 k-points, spin-polarised): 6.0 min on 32 vCPUs (Intel Xeon).", "r²SCAN+U single point with independent-particle optics (72 atoms, 40 k-points, 20-point k-mesh for the optics, 500 bands, k·p interpolation between the k-points, spin-polarised): 7.5 min on 16 vCPUs (AMD EPYC).", "r²SCAN+U single point with independent-particle optics (72 atoms, 40 k-points, 1 k-point for the optics, 130 empty bands, spin-polarised): 23 min on 16 vCPUs (AMD EPYC).", "Together these used 11 vCPU-hours."]}}